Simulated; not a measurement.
{"formula": "UPdCu4", "space_group": "F-43m", "property": "orbital make-up of the electronic states", "method": {"name": "r²SCAN, with Löwdin's projections of the states", "program": "our DFT code", "known_error": "In our tests on 61 crystals, our DFT code and VASP agreed within 0.05 eV on a centre and 1 point on a share nine times in ten, but another choice of orbitals often changes a share by 10 to 60% of itself, and typically moves a centre by 0.1 eV, or by 0.3 for an early metal's d and 0.7 for a metal's p."}, "notes": ["Our DFT code projects the states on free atoms' orbitals, made orthogonal by Löwdin's method, and our own script averages over energy, so counts and shares are approximate.", "A shell's centre is the mean energy of the middle 80% of its filled states, over all its element's atoms, and its marks are the means around their 10% and 90% points. Its count includes its share of the bonds, so a formally empty shell has one too.", "Energies are from the Fermi level, and states are counted down to −12 eV, or −17 for U 6d. A shell may have gaps between its marks, so its centre is a mean and needn't be a level. Weight in a distant band can pull a mark far out, and the centre too.", "In reality the 5f states of U are much changed by spin–orbit coupling and by correlation, which are left out, so their figures are only a rough guide.", "Densities of states are of both spins, and are converged to about 5%, except beside narrow peaks and in dips. Those at the Fermi level are averaged over about 0.1 eV, so beside a steep edge they take in its tail.", "The rest of the states lies in shells that aren't named, such as most elements' outer s, or in no orbital, as between the atoms. Most metals' empty p shells aren't projected on, so their neighbours' counts and shares take in part of that weight.", "The d shell of U is wide enough to take in part of the neighbours' states, so its weight in the filled states and at the Fermi level can be too high.", "The remaining notes are on the crystal's structure and ground state.", "A partly filled 5f shell has several states in r²SCAN, and a calculation can end in one that is up to 0.1 eV per atom above the lowest, with another gap and another ranking of the magnetic orders. In our tests, r²SCAN's volumes for metals with moments on uranium ran from 4% too small to 7% too large.", "DFT can miss strong correlation in the 5f bands of uranium, so the real states at the Fermi level may be quite different.", "r²SCAN can give a metal moments that are too large, or that the real one lacks, and can choose the wrong order."], "caution": "The crystal's structure or ground state is in some doubt; see the notes after the results.", "values": {"filled_shells": {"U 6d": {"electrons_per_atom": 3.3, "centre_eV": -3.11, "lower_mark_eV": -5.7, "upper_mark_eV": -0.5}, "U 5f": {"electrons_per_atom": 2.9, "centre_eV": -0.71, "lower_mark_eV": -3.3, "upper_mark_eV": -0.2}, "Pd 4d": {"electrons_per_atom": 9.3, "centre_eV": -2.96, "lower_mark_eV": -4.6, "upper_mark_eV": -1.7}, "Cu 3d": {"electrons_per_atom": 9.7, "centre_eV": -3.32, "lower_mark_eV": -4.5, "upper_mark_eV": -2.1}}, "states_at_the_fermi_level_per_eV_per_atom": 0.58, "mean_states_per_eV_per_atom_in_ranges_from_the_fermi_level": {"−1.5 to 0 eV": 0.65, "−0.3 to 0 eV": 0.8, "0 to 0.3 eV": 0.64, "0 to 1.5 eV": 0.68}, "shares_at_the_fermi_level_percent": {"U 5f": 50, "U 6d": 17, "Cu 3d": 10, "Pd 4d": 4, "the rest": 19}, "states_at_the_fermi_level_per_eV_per_atom_of_its_element": {"U 6d": 0.6, "U 5f": 1.74, "Pd 4d": 0.13, "Cu 3d": 0.083}}, "structure": {"cell": {"a": 7.05}, "sites": [["U", "4a", 0, 0, 0], ["Pd", "4c", 0.25, 0.25, 0.25], ["Cu", "16e", 0.624, 0.624, 0.624]], "relaxed_in": "r²SCAN", "starting_structure": "a calculated one from the Materials Project"}, "ground_state": {"method": "r²SCAN", "program": "our DFT code", "energy_above_hull_meV_per_atom": 5, "magnetic_order": "antiferromagnetic"}, "notes_on_the_results": {"notes": ["Within 1.5 eV of the Fermi level the density of states, per eV and atom and averaged over about 0.1 eV, is highest (1.55) at +1.10 eV. It stays above half of that from +0.98 to +1.33 eV. Within 1.5 eV of the Fermi level it is lowest (0.29) at −0.95 eV.", "The remaining notes are on the crystal's structure and ground state.", "The ground state's moments on uranium are the spins alone, without the orbital moments that spin–orbit coupling brings. The real moments on uranium, and their order, may be quite different, and in many such metals they vanish."]}, "run_times": {"this_property": ["Our DFT code, r²SCAN single point with density of states (24 atoms, 6×6×6 k-mesh, 11×11×11 k-mesh for the density of states, spin-polarised): 4.9 min on 16 vCPUs (AMD EPYC)."]}}